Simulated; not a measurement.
{"formula": "C10H10N2O4", "space_group": "P2_1/c", "property": "electric field gradients and quadrupole couplings", "method": {"name": "r²SCAN+rVV10", "program": "dft", "known_error": "In our tests on 74 crystals, 83 quadrupole couplings of various elements lay typically 10% from the measured ones, and within 25% four times in five, though small ones can be far off."}, "notes": ["The gradients are for atoms at rest. Vzz is the tensor's principal value of largest size. A coupling is the size of eQVzz/h, for the isotope's tabulated quadrupole moment Q (Stone, IAEA, INDC(NDS)-0833, 2021). A site's number counts its element's sites in the structure's order.", "Our tests had no ²H, and no ¹⁴N in a molecule. Where water or a CH₃, NH₃ or NH₄ group turns, a measured coupling is an average, and can be far smaller.", "The remaining notes are on the crystal's structure and ground state.", "In a crystal of molecules, the gap in r²SCAN+rVV10 was typically 35 to 45% narrower than by G₀W₀ in our tests."], "caution": "Some of these results are doubtful; see the notes after them.", "values": {"sites": {"C1": {"Vzz_1e21_V_per_m2": -1.99, "asymmetry": 0.96}, "C2": {"Vzz_1e21_V_per_m2": 2.74, "asymmetry": 0.78}, "C3": {"Vzz_1e21_V_per_m2": -3.15, "asymmetry": 0.01}, "C4": {"Vzz_1e21_V_per_m2": 5.59, "asymmetry": 0.06}, "C5": {"Vzz_1e21_V_per_m2": 0.83, "asymmetry": 0.07}, "H1": {"Vzz_1e21_V_per_m2": 2.7, "asymmetry": 0.08, "isotope": "2H", "quadrupole_coupling_size_MHz": 0.187, "highest_NQR_line_MHz": 0.144}, "H2": {"Vzz_1e21_V_per_m2": 2.66, "asymmetry": 0.1, "isotope": "2H", "quadrupole_coupling_size_MHz": 0.184, "highest_NQR_line_MHz": 0.142}, "H3": {"Vzz_1e21_V_per_m2": 2.82, "asymmetry": 0.03, "isotope": "2H", "quadrupole_coupling_size_MHz": 0.195, "highest_NQR_line_MHz": 0.148}, "H4": {"Vzz_1e21_V_per_m2": 2.82, "asymmetry": 0.03, "isotope": "2H", "quadrupole_coupling_size_MHz": 0.195, "highest_NQR_line_MHz": 0.147}, "H5": {"Vzz_1e21_V_per_m2": 2.84, "asymmetry": 0.03, "isotope": "2H", "quadrupole_coupling_size_MHz": 0.196, "highest_NQR_line_MHz": 0.148}, "O1": {"Vzz_1e21_V_per_m2": -14.3, "asymmetry": 0.03, "isotope": "17O", "quadrupole_coupling_size_MHz": 8.85, "highest_NQR_line_MHz": 2.66}, "O2": {"Vzz_1e21_V_per_m2": 14.3, "asymmetry": 0.26, "isotope": "17O", "quadrupole_coupling_size_MHz": 8.88, "highest_NQR_line_MHz": 2.63}, "N": {"Vzz_1e21_V_per_m2": -8.64, "asymmetry": 0.29, "Vzz_axis": "towards a neighbouring C", "isotope": "14N", "quadrupole_coupling_size_MHz": 4.27, "highest_NQR_line_MHz": 3.51}}}, "structure": {"cell": {"a": 10.344, "b": 4.352, "c": 12.341, "beta": 113.49}, "sites": [["C", "4e", 0.0604, 0.014, 0.4913], ["C", "4e", 0.0877, 0.6817, 0.902], ["C", "4e", 0.1687, 0.223, 0.5567], ["C", "4e", 0.256, 0.6895, 0.3251], ["C", "4e", 0.4079, 0.7379, 0.8535], ["H", "4e", 0.1874, 0.7471, 0.2344], ["H", "4e", 0.2388, 0.0497, 0.8425], ["H", "4e", 0.4214, 0.4973, 0.8357], ["H", "4e", 0.4445, 0.6224, 0.298], ["H", "4e", 0.474, 0.7121, 0.4456], ["O", "4e", 0.0056, 0.6255, 0.3431], ["O", "4e", 0.212, 0.6186, 0.9015], ["N", "4e", 0.2631, 0.1131, 0.102]], "relaxed_in": "r²SCAN+rVV10", "starting_structure": "a measured one from the Crystallography Open Database"}, "ground_state": {"method": "r²SCAN+rVV10", "program": "dft", "energy_above_hull_meV_per_atom": 317, "magnetic_order": "none"}, "notes_on_the_results": {"notes": ["By Löwdin's projections, N's p orbital along the axis of Vzz holds 1.49 electrons, and the two across it 1.08 each on average. These counts move charge from anions to cations, so they compare only between sites with like neighbours, and to about 0.03 electron. In our tests such counts followed large changes of a gradient, but not always those of about 10%.", "Where the asymmetry is near 1, Vzz's sign and axis say little.", "The remaining notes are on the crystal's structure and ground state.", "Its volume ends 7% smaller than in the measured structure from which it began. The calculation leaves out thermal and zero-point expansion.", "Another structure of this formula, a measured one (COD 2218458) in space group P2_12_12_1, made of separate C₅H₅O₂N molecules, lies 143 meV per atom below the crystal."]}, "run_times": {"this_property": ["r²SCAN+rVV10 single point with electric field gradients (52 atoms, 72 k-points): 14 s on 16 vCPUs (AMD EPYC).", "r²SCAN+rVV10 single point (52 atoms, 72 k-points): 19 s on 16 vCPUs (AMD EPYC).", "Together these used 8.8 vCPU-minutes."]}}